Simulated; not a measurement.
{"formula": "Rb7H5Se", "space_group": "Cmcm", "property": "band gap", "method": {"name": "HSE06, without phonons or spin–orbit coupling, but for the values that name the coupling", "program": "dft", "known_error": "In our tests on 150 semiconductors to which it gave 1 to 4 eV, HSE06 missed the measured gap by 0.3 eV on average, and was up to about 1 eV too narrow in ionic ones."}, "notes": ["Coordinates of k are in the reciprocal axes of the conventional cell."], "values": {"band_gap_eV": 3.05, "gap_type": "indirect, but nearly direct", "valence_top_at": "zone-boundary point k = (0, 1, 0)", "conduction_bottom_at": "Γ", "least_direct_gap_eV": 3.07, "least_direct_gap_at": "Γ", "band_gap_with_spin_orbit_eV": 3.04}, "structure": {"cell": {"a": 4.474, "b": 13.671, "c": 24.968}, "sites": [["Rb", "4c", 0, 0.4738, 0.25], ["Rb", "8f", 0, 0.0959, 0.611], ["Rb", "8f", 0, 0.182, 0.1708], ["Rb", "8f", 0, 0.3664, 0.5337], ["H", "4a", 0, 0, 0], ["H", "8f", 0, 0.2732, 0.0701], ["H", "8f", 0, 0.4587, 0.6401], ["Se", "4c", 0, 0.7982, 0.25]], "relaxed_in": "r²SCAN+rVV10", "starting_structure": "a calculated one from the Alexandria database"}, "ground_state": {"method": "r²SCAN+rVV10", "program": "dft", "energy_above_hull_meV_per_atom": 26, "band_gap_eV": 2.48, "magnetic_order": "none"}, "notes_on_the_results": {"notes": ["The gap with spin–orbit coupling is HSE06's, less the 0.01 eV that the coupling takes from the gap in r²SCAN on this structure."]}, "run_times": {"this_property": ["HSE06 single point with band energies (26 atoms, 15 k-points, bands at 5 k-points): 26 s on 32 vCPUs (Intel Xeon).", "r²SCAN single point (26 atoms, 15 k-points): 12 s on 4 vCPUs (Intel Xeon).", "r²SCAN single point (26 atoms, 48 k-points): 10 s on 16 vCPUs (Intel Xeon).", "r²SCAN single point with band energies, 2 runs (26 atoms, 15 k-points): 12 s (bands at 23 k-points) and 18 s (bands at 43 k-points) on 16 vCPUs (Intel Xeon).", "r²SCAN single point with band energies (26 atoms, 15 k-points, bands at 7 k-points): 27 s on 4 vCPUs (Intel Xeon).", "r²SCAN+SOC single point with band energies (26 atoms, 15 k-points, with a search for the band edges over many further k-points): 69 s on 16 vCPUs (Intel Xeon).", "Together these used 46 vCPU-minutes.", "Of these, the runs added for a study of the band edges with spin–orbit coupling (methods run: r²SCAN, r²SCAN+SOC) used 32 vCPU-minutes.", "A calculation may also rest on runs that weren't added for it."]}}